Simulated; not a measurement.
{"formula": "K3SbS4", "space_group": "Cmc2_1", "property": "Seebeck coefficient against doping and temperature", "of": {"carriers": "holes"}, "method": {"name": "Boltzmann equation at a constant relaxation time, on HSE06's bands with spin–orbit coupling, as our own script fitted them to its levels and r²SCAN's", "program": "The DFT code and BoltzTraP2 26.3.1", "known_error": "In our only tests with gaps over 1 eV in r²SCAN, on three oxides and TiCoSb, whose gaps reach 2.2 eV, it fell short of all 14 measured coefficients, typically by a third."}, "notes": ["BoltzTraP2 interpolated the bands from 60 k-points that symmetry leaves distinct, and misses further points near the edges by about 2 meV.", "Each mass is that of one parabolic band with as many holes and the same conductivity or Seebeck coefficient.", "The values without an axis are for grains of all orientations side by side.", "While one sign of carrier conducts, the coefficient depends on how the relaxation time changes with energy, and not on its length. The second set of values has scattering in proportion to the density of states, which in doped crystals missed measurements by more, nearly always falling short, and sometimes had the wrong sign.", "Doping only moves the Fermi level in the static crystal's bands, which is crude at 10²¹ per cm³. Phonon drag and polarons are left out, and whether the crystal can be so doped or so heated isn't calculated.", "The remaining notes are on the crystal's structure and ground state.", "The gap in r²SCAN+rVV10 is typically 20 to 30% too narrow, by our tests."], "caution": "Some of these results are doubtful; see the notes after them.", "values": {"net_doping_per_cm3": [1e+18, 1e+19, 1e+20, 1e+21], "seebeck_coefficient_microvolt_per_K": {"300 K": [609, 413, 233, 96], "600 K": [726, 528, 332, 151], "900 K": [778, 579, 382, 190]}, "seebeck_coefficient_with_scattering_by_density_of_states_microvolt_per_K": {"300 K": [496, 301, 128, 35], "600 K": [627, 429, 237, 75], "900 K": [698, 500, 304, 120]}, "seebeck_coefficient_by_axis_microvolt_per_K": {"a": {"300 K": [594, 398, 218, 84], "600 K": [710, 512, 317, 138], "900 K": [766, 568, 370, 180]}, "b": {"300 K": [608, 412, 235, 101], "600 K": [733, 535, 340, 160], "900 K": [786, 588, 391, 199]}, "c": {"300 K": [633, 437, 254, 105], "600 K": [739, 541, 344, 157], "900 K": [783, 585, 387, 192]}}, "conductivity_over_relaxation_time_1e18_per_ohm_m_s": {"300 K": [0.015, 0.15, 1.4, 12], "600 K": [0.011, 0.11, 1.0, 8.7], "900 K": [0.0073, 0.073, 0.72, 6.3]}, "conductivity_over_relaxation_time_by_axis_1e18_per_ohm_m_s": {"a": {"300 K": [0.021, 0.21, 1.9, 13], "600 K": [0.013, 0.13, 1.2, 9.6], "900 K": [0.0082, 0.082, 0.8, 6.8]}, "b": {"300 K": [0.012, 0.12, 1.1, 9.4], "600 K": [0.0086, 0.086, 0.85, 7.3], "900 K": [0.0062, 0.062, 0.61, 5.4]}, "c": {"300 K": [0.013, 0.13, 1.3, 12], "600 K": [0.011, 0.1, 1.0, 9.2], "900 K": [0.0075, 0.075, 0.74, 6.6]}}, "fermi_level_below_the_valence_band_top_eV": {"300 K": [-0.11, -0.05, 0.02, 0.12], "600 K": [-0.3, -0.18, -0.06, 0.08], "900 K": [-0.53, -0.35, -0.17, 0.03]}, "conductivity_mass_in_electron_masses": {"300 K": [1.8, 1.9, 2.0, 2.4], "600 K": [2.6, 2.7, 2.7, 3.2], "900 K": [3.9, 3.9, 3.9, 4.5]}, "seebeck_mass_in_electron_masses": {"300 K": [2.4, 2.5, 2.7, 3.4], "600 K": [3.0, 3.0, 3.1, 3.1], "900 K": [3.0, 3.0, 3.0, 2.9]}, "highest_power_factor_over_relaxation_time_1e10_W_per_m_K2_s": {"300 K": 11, "600 K": 20, "900 K": 23}, "doping_at_that_power_factor_per_cm3": {"300 K": 6e+20, "600 K": 7e+20, "900 K": 1e+21}, "seebeck_coefficient_at_that_power_factor_microvolt_per_K": {"300 K": 125, "600 K": 174, "900 K": 190}, "gap_of_these_bands_eV": 3.39}, "structure": {"cell": {"a": 10.585, "b": 11.229, "c": 7.64}, "sites": [["K", "4a", 0, 0.2026, 0], ["K", "8b", 0.2235, 0.4698, 0.0091], ["Sb", "4a", 0, 0.2552, 0.5009], ["S", "4a", 0, 0.07, 0.356], ["S", "4a", 0, 0.4106, 0.294], ["S", "8b", 0.1808, 0.2707, 0.6776]], "relaxed_in": "r²SCAN+rVV10", "starting_structure": "a measured one from the Crystallography Open Database"}, "ground_state": {"method": "r²SCAN+rVV10", "program": "dft", "energy_above_hull_meV_per_atom": 0, "magnetic_order": "none"}, "notes_on_the_results": {"notes": ["The bands are r²SCAN's, corrected by a fit to HSE06's own levels at 38 k-points. Near the edges the fit misses a point that is left out of it by about 3 meV, on average.", "The bands have a gap of 3.39 eV, against a gap of 2.69 eV in r²SCAN with spin–orbit coupling.", "Within 0.3 eV of their top, the valence bands have maxima at Γ (one valley), at Γ (one valley, 0.04 eV lower), at Γ (one valley, 0.08 eV lower), at Γ (one valley, 0.26 eV lower) and further off at other points. Valleys with a barrier of under 15 meV between them count as one.", "The highest power factor is sought among the dopings of 10¹⁷ to 10²¹ per cm³ that give the coefficient the carriers' own sign, and leave the Fermi level within 0.5 eV of the gap. At 900 K it is still rising at one of those limits."]}, "run_times": {"this_property": ["r²SCAN single point, 2 runs (16 atoms): 19 s (3×3×3 k-mesh) and 39 s (96 k-points) on 4 vCPUs (AMD EPYC).", "r²SCAN single point with band energies (16 atoms, 3×3×3 k-mesh, bands at 33 k-points): 16 s on 16 vCPUs (AMD EPYC).", "r²SCAN single point with band energies (16 atoms, 3×3×3 k-mesh, bands at 4 k-points): 22 s on 4 vCPUs (AMD EPYC).", "r²SCAN+SOC single point with band energies, 5 runs (16 atoms, 3×3×3 k-mesh): from 10 s (bands at 8 k-points) to 48 s (bands at 52 k-points) on 16 vCPUs (AMD EPYC), summing to 1.8 min.", "Gaussian-process model of a hybrid's correction to the bands, 3 runs: 1 to 3 s each on 4 vCPUs (Intel Xeon), summing to 6 s.", "HSE06+SOC single point with band energies, 5 runs (16 atoms, 3×3×3 k-mesh, bands at 6 k-points, light settings): 76 s to 2.0 min each on 32 vCPUs (AMD EPYC), summing to 7.9 min.", "BoltzTraP2, band interpolation and Boltzmann transport (16 atoms, 36 bands, 60 irreducible k-points): 7 s on 4 vCPUs (Intel Xeon).", "BoltzTraP2, band interpolation and search for valleys (16 atoms, 36 bands, 60 irreducible k-points): 3 s on 4 vCPUs (Intel Xeon).", "Together these used 4.9 vCPU-hours."]}}